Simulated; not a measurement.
{"formula": "CaRh2O4", "space_group": "Fd-3m", "property": "phonon spectrum", "method": {"name": "harmonic phonons by finite displacements in r²SCAN", "program": "The DFT code for the forces and phonopy 4.13 for the interpolation, with our own scripts for the force constants and sums", "known_error": "In our tests of r²SCAN on insulators without moments, the highest optical frequency at Γ, without any longitudinal shift, was typically 1.3% from the measured one (91 crystals) and the entropy at 298 K 1.2% (62), with nine in ten within about 6 and 4%, but one soft polar mode was 30% too low."}, "notes": ["The force constants are from frozen waves at 3 distinct wavevectors, on a superlattice that is at least 12 Å across.", "The LO–TO splitting is from Born charges and ε∞ found by perturbation theory with r²SCAN.", "The sums over the modes are given whether or not the crystal survives to each temperature, and leave out anharmonicity and thermal expansion.", "An instability between the calculated wavevectors could be missed, as could a weak one to a uniform strain.", "The Debye temperature is that of a Debye spectrum with the same mean frequency, and can lie far from the usual one, which rests on the sound waves.", "The remaining notes are on the crystal's structure and ground state.", "In our tests on compounds of Rh, Ir, Pd, Pt or Au with oxygen or a halogen, the gap in r²SCAN was typically 30 to 50% narrower than HSE06's, which may itself be too wide."], "caution": "Some of these results are doubtful; see the notes after them.", "structure": {"origin_choice": 2, "cell": {"a": 8.869}, "sites": [["Ca", "8a", 0.125, 0.125, 0.125], ["Rh", "16d", 0.5, 0.5, 0.5], ["O", "32e", 0.2691, 0.2691, 0.2691]], "relaxed_in": "r²SCAN", "starting_structure": "a calculated one from the Open Quantum Materials Database"}, "values": {"has_imaginary_modes": false, "highest_frequency_cm-1": 624, "optical_frequencies_at_gamma_cm-1": [152, 152, 152, 195, 195, 195, 208, 208, 208, 267, 267, 303, 303, 303, 368, 432, 432, 445, 445, 445, 450, 450, 450, 464, 464, 482, 482, 482, 493, 493, 493, 536, 536, 536, 575, 575, 575, 608, 623], "frequencies_at_zone_boundary_cm-1": {"X": [55, 55, 129, 129, 180, 180, 189, 189, 201, 201, 220, 220, 222, 222, 266, 266, 311, 311, 414, 414, 428, 428, 451, 451, 468, 468, 484, 484, 493, 493, 517, 517, 518, 518, 536, 536, 569, 569, 581, 581, 605, 605], "L": [65, 65, 118, 118, 127, 158, 211, 213, 213, 216, 216, 221, 224, 224, 243, 296, 296, 340, 417, 427, 427, 431, 431, 464, 464, 469, 469, 482, 490, 490, 503, 508, 508, 542, 553, 553, 555, 555, 556, 588, 617, 624]}, "dispersion_cm-1": {"(ζ, 0, 0)": {"ζ = 0": [0, 0, 0, 152, 152, 152, 195, 195, 205, 208, 208, 208, 267, 267, 303, 303, 311, 368, 432, 432, 445, 445, 445, 450, 450, 450, 464, 464, 482, 482, 493, 493, 493, 533, 536, 536, 536, 575, 575, 608, 622, 622], "ζ = 1/2*": [59, 59, 102, 124, 124, 163, 193, 193, 202, 210, 216, 216, 246, 261, 283, 283, 305, 342, 418, 425, 432, 432, 432, 462, 471, 471, 471, 479, 481, 481, 505, 505, 508, 524, 538, 538, 553, 572, 572, 601, 612, 620], "ζ = 1": [55, 55, 129, 129, 180, 180, 189, 189, 201, 201, 220, 220, 222, 222, 266, 266, 311, 311, 414, 414, 428, 428, 451, 451, 468, 468, 484, 484, 493, 493, 517, 517, 518, 518, 536, 536, 569, 569, 581, 581, 605, 605]}, "(ζ, ζ, 0)": {"ζ = 0": [0, 0, 0, 152, 152, 152, 195, 195, 205, 208, 208, 208, 267, 267, 303, 303, 311, 368, 432, 432, 445, 445, 445, 450, 450, 450, 464, 464, 482, 482, 493, 493, 493, 533, 536, 536, 536, 575, 575, 608, 622, 622], "ζ = 1/2*": [48, 86, 117, 123, 144, 172, 174, 190, 192, 207, 211, 233, 239, 264, 277, 278, 281, 331, 416, 422, 425, 439, 439, 457, 462, 469, 480, 483, 487, 489, 501, 507, 514, 537, 542, 551, 554, 554, 565, 600, 610, 618], "ζ = 1": [55, 55, 129, 129, 180, 180, 189, 189, 201, 201, 220, 220, 222, 222, 266, 266, 311, 311, 414, 414, 428, 428, 451, 451, 468, 468, 484, 484, 493, 493, 517, 517, 518, 518, 536, 536, 569, 569, 581, 581, 605, 605]}, "(ζ, ζ, ζ)": {"ζ = 0": [0, 0, 0, 152, 152, 152, 195, 195, 205, 208, 208, 208, 267, 267, 303, 303, 311, 368, 432, 432, 445, 445, 445, 450, 450, 450, 464, 464, 482, 482, 493, 493, 493, 533, 536, 536, 536, 575, 575, 608, 622, 622], "ζ = 1/4*": [33, 33, 105, 140, 143, 143, 190, 193, 193, 214, 214, 222, 254, 254, 291, 296, 296, 351, 425, 425, 426, 437, 437, 461, 461, 470, 470, 471, 483, 483, 499, 502, 502, 535, 541, 541, 546, 568, 568, 600, 618, 623], "ζ = 1/2": [65, 65, 118, 118, 127, 158, 211, 213, 213, 216, 216, 221, 224, 224, 243, 296, 296, 340, 417, 427, 427, 431, 431, 464, 464, 469, 469, 482, 490, 490, 503, 508, 508, 542, 553, 553, 555, 555, 556, 588, 617, 624]}}, "density_of_states": {"bin_width_cm-1": 40, "percent_of_modes": [0, 3, 5, 4, 7, 10, 6, 5, 2, 0, 11, 12, 13, 10, 6, 5]}, "mean_frequency_cm-1": 373, "mean_frequency_by_element_cm-1": {"Ca": 231, "Rh": 248, "O": 472}, "debye_temperature_of_the_mean_frequency_K": 716, "widest_gap_cm-1": 44, "branch_groups": [{"branches": 18, "range_cm-1": [0, 368], "kinetic_energy_percent": {"Rh": 55, "Ca": 31, "O": 14}}, {"branches": 24, "range_cm-1": [412, 624], "kinetic_energy_percent": {"O": 90}}], "zero_point_energy_meV_per_atom": 69.5, "vibrational_free_energy_meV_per_atom": {"50 K": 69, "100 K": 68, "200 K": 61, "298 K": 46, "600 K": -33, "1000 K": -194}, "vibrational_entropy_J_per_K_mol_atoms": {"50 K": 1.0, "100 K": 3.8, "200 K": 10.8, "298 K": 17.4, "600 K": 32.3, "1000 K": 44.4}, "isochoric_heat_capacity_J_per_K_mol_atoms": {"50 K": 2.1, "100 K": 6.4, "200 K": 14.2, "298 K": 18.7, "600 K": 23.1, "1000 K": 24.2}, "isochoric_specific_heat_at_298_K_J_per_g_K": 0.423, "mean_on_site_force_constant_N_per_m": {"Ca": 151, "Rh": 473, "O": 223}, "rms_displacement_along_one_axis_at_298_K_Å": null, "rms_displacement_along_one_axis_at_0_K_Å": null}, "ground_state": {"method": "r²SCAN", "program": "dft", "energy_above_hull_meV_per_atom": 67, "magnetic_order": "none"}, "notes_on_the_results": {"notes": ["No mode is imaginary at the wavevectors that were calculated. Between them the interpolation dips to 5i cm⁻¹ in a few modes, which is probably its own error.", "The optical frequencies at Γ are without the shift of the longitudinal modes, which takes none above the highest.", "The zone's boundary is listed only where a wave doubles the cell. The softest mode there has 59% of its kinetic energy on Rh, 27% on O and 14% on Ca.", "The displacements are unsettled and may be far off, and the sums at 50 to 200 K are less sure than the rest, since they rest on the longest waves, which the interpolation makes too soft.", "The dispersion's lines are in the reciprocal axes of the conventional cell, and run from Γ up to the wave that doubles the primitive cell. A point with * is interpolated, which is least sure for the lowest branches, and can make a real mode imaginary. At ζ = 0 the longitudinal modes have their shift for that direction. Here the interpolation may well make the lowest modes too soft.", "The remaining notes are on the crystal's structure and ground state.", "The crystal lies 67 meV per atom above another structure of this formula, a measured one (COD 4000544) in space group Pnma."]}, "run_times": {"this_property": ["r²SCAN single point, 5 runs (14 atoms, 128 k-points): 11 to 44 s each on 4 vCPUs (Intel Xeon), summing to 2.9 min.", "r²SCAN single point, 10 runs (28 atoms, 64 k-points): 9 to 35 s each on 16 vCPUs, summing to 2.9 min.", "r²SCAN DFPT permittivity and Born charges with their ground state (14 atoms, 5×5×5 k-mesh, further k-points of its own for the field's response): 20 s on 16 vCPUs (AMD EPYC).", "phonopy, phonon spectrum and thermal properties from given force constants (14 atoms): 7 s on 4 vCPUs (Intel Xeon).", "phonopy, phonon density of states from given force constants (14 atoms): 2 s on 4 vCPUs (Intel Xeon).", "phonopy, phonon dispersion from given force constants (14 atoms): 2 s on 4 vCPUs (Intel Xeon).", "Together these used 64 vCPU-minutes."]}}